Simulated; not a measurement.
{"material": "I4/mmm Pt₂Si(101) on Imm2 Cu₂SnTe₃(010)", "family": "joints between two conductors", "design": {"substrate": "Cu2SnTe3", "film": "Pt2Si", "fit": 1}, "method": "One abrupt interface between two stoichiometric slabs in vacuum, at 0 K, with the film strained to the substrate. Indices are on the axes of each space group's standard setting. Each crystal was relaxed beforehand in r²SCAN+rVV10 in VASP. The learned potential PET-MAD ranked its faces and endings, and with D3 chose the arrangement, and but for magnetic metals and some other magnets set the film's thinning and inner displacements and each slab's far face, which DFT holds as they are. r²SCAN+rVV10 in our DFT code (PAW, 480 eV, dipole correction) relaxed up to 6 Å on each side of the interface, and the same atoms of each slab alone, for up to three pairs of endings. The values are those of the pair with the highest work of separation less the cost of its two cuts, which is the potential's less what the bare slabs gain in DFT.", "check_against_measurements": {"summary": "The works were compared with published values for 30 pairs. The 6 pairs of solid elements, whose values rest on estimated surface energies, were 0.27 J/m² off (root mean square), but the 24 of a metal on a carbide, nitride or boride, mostly measured as liquid drops and then raised by 28% (the median by which the solid metals' calculated surface energies exceed their liquids' measured surface tensions), were 1.3 J/m² too high on average, and their differences hardly beat predicting none (1.15 against 1.26 J/m²). The work functions of 41 faces, nearly all of elements, were 0.31 eV off, and 0.11 eV too low on average. Works between other compounds, and the distance, are unchecked. About a fifth of the library was added after this comparison: most of its magnets, ordered alloys and semimetals, every crystal of over 24 atoms, and those with Pr, Nd or a noble gas.", "properties": {"work of separation": {"bar": "missed, with an error in a change of 1.18 J/m², against a bar of 0.45 and 1.44 for predicting no change", "least_change_taken_as_resolved": "1.45 J/m²"}, "contact potential": {"bar": "missed, with an error in a change of 0.41 eV, against a bar of 0.30 and 0.82 for predicting no change", "least_change_taken_as_resolved": "0.45 eV"}}}, "warnings": ["Nothing tests how far the two crystals would react in time, or whether this interface could be grown. Other faces, endings or oxygen contents can give very different values."], "caution": "Some of these results are doubtful; see the notes after them.", "substrate": {"formula": "Cu2SnTe3", "space_group": "Imm2", "lattice_lengths_A": [4.349, 12.919, 6.039], "face": "(010)", "cells_in_the_ending": 1, "outer_planes_before_relaxing": "CuTe, SnTe at 2.3 Å", "on_the_relaxed_bare_face": "each element's outermost atom lies at a depth of 0.0 Å for Te, 0.7 Å for Cu and 2.4 Å for Sn", "bare_work_function_eV": 4.57}, "film": {"formula": "Pt2Si", "space_group": "I4/mmm", "lattice_lengths_A": [3.938, 3.938, 5.954], "face": "(101)", "cells_in_the_ending": 1, "outer_planes_before_relaxing": "Pt, Si at 0.8 Å, Pt at 1.6 Å", "on_the_relaxed_bare_face": "each element's outermost atom lies at a depth of 0.0 Å for Pt and 0.5 Å for Si", "note": "The lattice lengths are the unstrained crystal's, and the bare levels the strained film's.", "bare_work_function_eV": 5.11}, "fit": "11 cells of Pt₂Si(101) on 6 of Cu₂SnTe₃(010), with [12-1] along [20-1], in 157.6 Å² and 204 atoms; the film is strained by +2.4% and −0.5% in the plane and −0.9% along its normal", "values": {"work_of_separation_J_per_m2": 1.01, "shortest_distance_across_A": 2.31, "contact_potential_eV": 0.54}, "standard_errors": {}, "definitions": {"work_of_separation_J_per_m2": "The energy to part the interface into two relaxed slabs, with the film still strained.", "shortest_distance_across_A": "The shortest distance between an atom of the substrate and one of the film.", "contact_potential_eV": "The film's work function less the substrate's, on the bare faces that join."}, "search": ["the learned potential PET-MAD, with D3's dispersion, relaxed 32 placings, and has a work of separation of 1.19 J/m² for this one", "Cu₂SnTe₃ ends, before relaxing and in one cell of its face, in CuTe, SnTe at 2.3 Å", "Pt₂Si ends, before relaxing and in one cell of its face, in Pt, Si at 0.8 Å, Pt at 1.6 Å"], "other_endings": [], "bonding": "shortest distance across 2.31 Å (Si–Cu, the film's atom first); contacts within 1.17 times their covalent radii and 0.7 Å of both atoms' shortest: Si–Cu 3.2 per nm² at 2.31–2.40 Å, Pt–Cu 8.9 per nm² at 2.53–2.82 Å, Pt–Te 7.0 per nm² at 2.65–3.20 Å, Pt–Sn 0.6 per nm² at 2.77 Å", "structure": {"cell_A": [[8.699, 6.039, 0.0], [-8.699, 12.077, 0.0], [0.0, 0.0, 38.4]], "symbols": "Te Cu Sn Te Cu Te Te Cu Sn Te Cu Te Te Cu Sn Te Cu Te Te Cu Sn Te Cu Te Te Cu Sn Te Cu Te Te Cu Sn Te Cu Te Te Cu Sn Te Cu Te Te Cu Sn Te Cu Te Te Cu Sn Te Cu Te Te Cu Sn Te Cu Te Te Cu Sn Te Cu Te Te Cu Sn Te Cu Te Pt Si Pt Pt Si Pt Pt Si Pt Pt Si Pt Pt Si Pt Pt Si Pt Pt Si Pt Pt Si Pt Pt Si Pt Pt Si Pt Pt Si Pt Pt Si Pt Pt Si Pt Pt Si Pt Pt Si Pt Pt Si Pt Pt Si Pt Pt Si Pt Pt Si Pt Pt Si Pt Pt Si Pt Pt Si Pt Pt Si Pt Pt Si Pt Pt Si Pt Pt Si Pt Pt Si Pt Pt Si Pt Pt Si Pt Pt Si Pt Pt Si Pt Pt Si Pt Pt Si Pt Pt Si Pt Pt Si Pt Pt Si Pt Pt Si Pt Pt Si Pt Pt Si Pt Pt Si Pt Pt Si Pt Pt Si Pt Pt Si Pt Pt Si Pt", "substrate_atoms": 72, "positions_from_the_learned_potential_A": [[-2.19, 10.56, 7.23], [4.34, 11.62, 7.94], [-2.18, 9.24, 9.64], [-0.01, 7.4, 9.68], [0.0, 6.04, 11.87], [-2.17, 10.74, 11.99], [0.01, 7.87, 13.62], [-2.22, 9.09, 13.95], [-4.25, 6.07, 15.92], [-2.24, 10.3, 16.24], [-2.9, 9.4, 18.59], [-4.76, 7.63, 18.17], [6.51, 4.52, 7.23], [-4.36, 11.62, 7.94], [-2.18, 15.28, 9.64], [-0.01, 13.44, 9.68], [0.0, 12.08, 11.87], [6.52, 4.7, 11.99], [-0.05, 13.71, 13.86], [-2.19, 15.09, 13.92], [-4.4, 12.16, 16.19], [-2.19, 16.58, 16.09], [-2.24, 16.15, 18.61], [-4.44, 14.18, 18.22], [2.16, 4.52, 7.23], [-0.01, 17.66, 7.94], [2.17, 3.2, 9.64], [-4.36, 13.44, 9.68], [-4.35, 12.08, 11.87], [2.17, 4.7, 11.99], [-4.32, 13.69, 13.85], [2.19, 2.91, 13.82], [-0.05, 0.3, 16.31], [2.42, 4.43, 15.96], [2.35, 4.6, 18.55], [0.19, 2.57, 18.26], [2.16, 10.56, 7.23], [-0.01, 5.58, 7.94], [2.17, 9.24, 9.64], [4.34, 7.4, 9.68], [4.35, 6.04, 11.87], [2.17, 10.74, 11.99], [4.42, 7.44, 14.12], [2.39, 8.84, 13.69], [0.32, 6.25, 15.79], [2.23, 10.3, 15.82], [1.95, 9.13, 18.01], [-0.17, 7.71, 18.14], [-6.53, 10.56, 7.23], [-0.01, 11.62, 7.94], [-6.53, 9.24, 9.64], [-4.36, 7.4, 9.68], [-4.35, 6.04, 11.87], [-6.52, 10.74, 11.99], [-4.4, 7.76, 13.75], [2.1, 15.1, 13.94], [0.01, 12.11, 16.16], [-6.64, 10.41, 16.18], [-6.96, 9.67, 18.63], [-0.33, 13.99, 18.29], [-2.19, 4.52, 7.23], [4.34, 5.58, 7.94], [-2.18, 3.2, 9.64], [-0.01, 1.37, 9.68], [0.0, 0.0, 11.87], [-2.17, 4.7, 11.99], [0.0, 1.63, 13.84], [6.45, 8.91, 13.8], [4.43, 6.2, 17.42], [-1.89, 4.5, 15.93], [-1.74, 5.01, 18.56], [4.76, 9.16, 18.31], [-1.21, 7.16, 31.17], [0.91, 8.09, 30.73], [0.62, 5.68, 29.78], [0.86, 8.06, 28.21], [0.6, 5.7, 27.39], [-1.24, 7.19, 26.6], [0.6, 5.84, 24.96], [-1.24, 7.34, 24.18], [0.88, 8.27, 23.37], [-1.25, 7.37, 21.77], [-3.1, 8.86, 20.92], [0.58, 5.94, 20.09], [0.37, 3.31, 31.17], [2.49, 4.25, 30.73], [2.2, 1.84, 29.78], [2.44, 4.22, 28.21], [2.18, 1.86, 27.39], [0.34, 3.35, 26.6], [2.19, 2.0, 24.96], [0.35, 3.48, 24.15], [2.46, 4.43, 23.34], [0.34, 3.56, 21.7], [-1.51, 5.07, 20.92], [2.19, 2.15, 20.03], [-6.75, 11.55, 31.17], [-4.63, 12.48, 30.73], [-4.91, 10.07, 29.78], [-4.68, 12.45, 28.21], [-4.94, 10.1, 27.39], [-6.78, 11.58, 26.6], [-4.93, 10.23, 24.96], [-6.78, 11.73, 24.15], [-4.66, 12.67, 23.36], [-6.77, 11.86, 21.72], [0.07, 1.16, 20.86], [-4.93, 10.35, 20.28], [1.16, 10.45, 31.17], [3.28, 11.38, 30.73], [2.99, 8.98, 29.78], [3.23, 11.35, 28.21], [2.97, 9.0, 27.39], [1.13, 10.48, 26.6], [2.98, 9.13, 24.96], [1.14, 10.63, 24.17], [3.27, 11.55, 23.38], [1.15, 10.71, 21.75], [-0.69, 12.13, 20.88], [2.99, 9.27, 20.31], [2.74, 6.61, 31.17], [4.86, 7.54, 30.73], [4.58, 5.13, 29.78], [4.81, 7.51, 28.21], [4.55, 5.15, 27.39], [2.71, 6.64, 26.6], [4.56, 5.29, 24.96], [2.72, 6.78, 24.17], [4.82, 7.72, 23.36], [2.69, 6.82, 21.74], [0.88, 8.31, 20.92], [4.54, 5.42, 20.07], [-4.37, 14.84, 31.17], [-2.26, 15.77, 30.73], [-2.54, 13.37, 29.78], [-2.31, 15.74, 28.21], [-2.57, 13.39, 27.39], [-4.41, 14.87, 26.6], [-2.56, 13.52, 24.96], [-4.4, 15.01, 24.15], [-2.31, 15.98, 23.35], [4.26, 2.98, 21.72], [2.45, 4.52, 20.88], [-2.52, 13.69, 20.07], [-2.79, 11.0, 31.17], [-0.67, 11.93, 30.73], [-0.96, 9.52, 29.78], [-0.72, 11.9, 28.21], [-0.99, 9.55, 27.39], [-2.83, 11.03, 26.6], [-0.98, 9.68, 24.96], [-2.82, 11.18, 24.15], [-0.7, 12.11, 23.37], [-2.82, 11.31, 21.73], [-4.65, 12.7, 20.87], [-0.98, 9.78, 20.31], [-5.16, 7.71, 31.17], [-3.05, 8.64, 30.73], [-3.33, 6.23, 29.78], [-3.1, 8.61, 28.21], [-3.36, 6.25, 27.39], [-5.2, 7.74, 26.6], [-3.35, 6.39, 24.96], [-5.19, 7.88, 24.18], [-3.08, 8.84, 23.35], [-5.23, 7.9, 21.78], [1.64, 15.48, 20.95], [-3.37, 6.49, 20.18], [5.12, 9.9, 31.17], [-1.46, 4.8, 30.73], [6.95, 8.43, 29.78], [-1.51, 4.76, 28.21], [6.92, 8.45, 27.39], [5.08, 9.93, 26.6], [-1.77, 2.54, 24.96], [5.1, 10.07, 24.18], [-1.47, 4.98, 23.38], [5.14, 10.13, 21.79], [3.24, 11.61, 20.91], [-1.8, 2.71, 20.08], [6.7, 6.06, 31.17], [0.12, 0.95, 30.73], [-0.17, 16.66, 29.78], [0.07, 0.92, 28.21], [-0.2, 16.68, 27.39], [6.66, 6.09, 26.6], [-0.19, 16.82, 24.96], [6.67, 6.24, 24.15], [0.08, 1.16, 23.34], [6.64, 6.34, 21.7], [4.81, 7.73, 20.9], [-0.19, 16.92, 20.27], [-0.42, 14.29, 31.17], [1.7, 15.23, 30.73], [1.41, 12.82, 29.78], [1.65, 15.19, 28.21], [1.39, 12.84, 27.39], [-0.45, 14.33, 26.6], [1.4, 12.98, 24.96], [-0.45, 14.46, 24.17], [1.65, 15.42, 23.36], [-0.51, 14.49, 21.78], [-2.33, 16.06, 20.92], [1.39, 13.12, 20.18]], "relaxed_positions_A": [[-2.19, 10.56, 7.23], [4.34, 11.62, 7.94], [-2.18, 9.24, 9.64], [-0.01, 7.4, 9.68], [0.0, 6.04, 11.87], [-2.17, 10.74, 11.99], [0.01, 7.88, 13.58], [-2.22, 9.07, 13.94], [-4.26, 6.06, 15.88], [-2.24, 10.29, 16.24], [-2.94, 9.42, 18.61], [-4.72, 7.6, 18.17], [6.51, 4.52, 7.23], [-4.36, 11.62, 7.94], [-2.18, 15.28, 9.64], [-0.01, 13.44, 9.68], [0.0, 12.08, 11.87], [6.52, 4.7, 11.99], [-0.05, 13.73, 13.82], [-2.19, 15.11, 13.94], [-4.38, 12.18, 16.16], [-2.21, 16.6, 16.13], [-2.23, 16.1, 18.66], [-4.43, 14.21, 18.22], [2.16, 4.52, 7.23], [-0.01, 17.66, 7.94], [2.17, 3.2, 9.64], [-4.36, 13.44, 9.68], [-4.35, 12.08, 11.87], [2.17, 4.7, 11.99], [-4.32, 13.71, 13.81], [2.2, 2.93, 13.83], [-0.05, 0.3, 16.26], [2.43, 4.44, 15.98], [2.38, 4.54, 18.6], [0.16, 2.55, 18.24], [2.16, 10.56, 7.23], [-0.01, 5.58, 7.94], [2.17, 9.24, 9.64], [4.34, 7.4, 9.68], [4.35, 6.04, 11.87], [2.17, 10.74, 11.99], [4.43, 7.47, 14.1], [2.39, 8.86, 13.7], [0.32, 6.22, 15.71], [2.19, 10.26, 15.86], [1.82, 9.13, 18.08], [-0.22, 7.61, 18.09], [-6.53, 10.56, 7.23], [-0.01, 11.62, 7.94], [-6.53, 9.24, 9.64], [-4.36, 7.4, 9.68], [-4.35, 6.04, 11.87], [-6.52, 10.74, 11.99], [-4.4, 7.77, 13.72], [2.1, 15.1, 13.94], [0.01, 12.13, 16.13], [-6.63, 10.42, 16.19], [-6.96, 9.7, 18.66], [-0.29, 14.01, 18.3], [-2.19, 4.52, 7.23], [4.34, 5.58, 7.94], [-2.18, 3.2, 9.64], [-0.01, 1.37, 9.68], [0.0, 0.0, 11.87], [-2.17, 4.7, 11.99], [0.02, 1.65, 13.8], [6.47, 8.93, 13.82], [4.41, 6.23, 17.46], [-1.89, 4.47, 15.96], [-1.58, 5.04, 18.61], [4.7, 9.2, 18.31], [-1.21, 7.13, 31.19], [0.91, 8.06, 30.76], [0.63, 5.65, 29.8], [0.86, 8.03, 28.24], [0.6, 5.68, 27.41], [-1.24, 7.16, 26.63], [0.61, 5.81, 24.99], [-1.24, 7.32, 24.19], [0.88, 8.25, 23.39], [-1.24, 7.37, 21.78], [-3.1, 8.85, 20.93], [0.59, 5.93, 20.09], [0.37, 3.29, 31.19], [2.49, 4.22, 30.76], [2.21, 1.81, 29.8], [2.44, 4.19, 28.24], [2.18, 1.83, 27.41], [0.34, 3.32, 26.63], [2.19, 1.97, 24.99], [0.35, 3.46, 24.18], [2.44, 4.4, 23.38], [0.31, 3.54, 21.72], [-1.5, 5.06, 20.96], [2.18, 2.17, 20.04], [-6.74, 11.52, 31.19], [-4.62, 12.45, 30.76], [-4.91, 10.04, 29.8], [-4.67, 12.42, 28.24], [-4.94, 10.07, 27.41], [-6.78, 11.55, 26.63], [-4.93, 10.2, 24.99], [-6.78, 11.7, 24.16], [-4.66, 12.65, 23.38], [-6.77, 11.85, 21.73], [0.07, 1.17, 20.89], [-4.94, 10.36, 20.28], [1.17, 10.42, 31.19], [3.28, 11.35, 30.76], [3.0, 8.95, 29.8], [3.23, 11.32, 28.24], [2.97, 8.97, 27.41], [1.13, 10.45, 26.63], [2.98, 9.1, 24.99], [1.14, 10.6, 24.19], [3.26, 11.54, 23.39], [1.14, 10.68, 21.78], [-0.7, 12.14, 20.93], [2.98, 9.28, 20.32], [2.75, 6.58, 31.19], [4.86, 7.51, 30.76], [4.58, 5.1, 29.8], [4.82, 7.48, 28.24], [4.55, 5.13, 27.41], [2.71, 6.61, 26.63], [4.56, 5.26, 24.99], [2.71, 6.75, 24.19], [4.82, 7.7, 23.39], [2.69, 6.81, 21.76], [0.87, 8.3, 20.93], [4.55, 5.4, 20.1], [-4.37, 14.81, 31.19], [-2.25, 15.75, 30.76], [-2.54, 13.34, 29.8], [-2.3, 15.71, 28.24], [-2.56, 13.36, 27.41], [-4.4, 14.85, 26.63], [-2.56, 13.5, 24.99], [-4.4, 14.99, 24.18], [-2.31, 15.96, 23.39], [4.26, 2.99, 21.75], [2.44, 4.5, 20.93], [-2.52, 13.69, 20.09], [-2.79, 10.97, 31.19], [-0.67, 11.9, 30.76], [-0.96, 9.5, 29.8], [-0.72, 11.87, 28.24], [-0.98, 9.52, 27.41], [-2.82, 11.0, 26.63], [-0.97, 9.65, 24.99], [-2.83, 11.15, 24.17], [-0.7, 12.08, 23.39], [-2.82, 11.29, 21.74], [-4.64, 12.71, 20.91], [-0.98, 9.79, 20.3], [-5.16, 7.68, 31.19], [-3.04, 8.61, 30.76], [-3.33, 6.2, 29.8], [-3.09, 8.58, 28.24], [-3.36, 6.22, 27.41], [-5.2, 7.71, 26.63], [-3.35, 6.36, 24.99], [-5.19, 7.86, 24.2], [-3.08, 8.82, 23.37], [-5.22, 7.91, 21.8], [1.64, 15.47, 20.97], [-3.37, 6.46, 20.2], [5.12, 9.87, 31.19], [-1.46, 4.77, 30.76], [6.95, 8.4, 29.8], [-1.51, 4.74, 28.24], [6.93, 8.42, 27.41], [5.09, 9.91, 26.63], [-1.76, 2.52, 24.99], [5.1, 10.05, 24.21], [-1.47, 4.96, 23.4], [5.12, 10.12, 21.82], [3.24, 11.61, 20.93], [-1.84, 2.75, 20.06], [6.7, 6.03, 31.19], [0.12, 0.92, 30.76], [-0.17, 16.63, 29.8], [0.07, 0.89, 28.24], [-0.19, 16.65, 27.41], [6.67, 6.06, 26.63], [-0.18, 16.79, 24.99], [6.68, 6.21, 24.17], [0.08, 1.13, 23.36], [6.65, 6.34, 21.72], [4.8, 7.72, 20.94], [-0.18, 16.94, 20.27], [-0.42, 14.27, 31.19], [1.7, 15.2, 30.76], [1.42, 12.79, 29.8], [1.65, 15.17, 28.24], [1.39, 12.81, 27.41], [-0.45, 14.3, 26.63], [1.4, 12.95, 24.99], [-0.45, 14.45, 24.2], [1.65, 15.4, 23.38], [-0.5, 14.5, 21.81], [-2.31, 16.05, 20.97], [1.38, 13.09, 20.21]], "largest_force_eV_per_A": 0.018}, "notes_on_the_results": {"warnings": ["Cu₂SnTe₃ has few states at its Fermi level, which its faces, strain or doping can therefore move, and it's calculated without spin–orbit coupling.", "The joined cell has rearranged, moving an atom of Cu in Cu₂SnTe₃ by 2.1 Å, and another search could end elsewhere."]}, "run_times": ["structure search with the learned potential PET-MAD and D3 (204 atoms): 366 s on 16 vCPUs (AMD EPYC).", "r²SCAN+rVV10 relaxation of a slab in our DFT code, 3 runs (72 to 204 atoms): 289 to 1,031 s each on 16 vCPUs (Intel Xeon).", "r²SCAN+rVV10 single point of a slab in our DFT code (204 atoms): 738 s on 60 vCPUs (Intel Xeon).", "r²SCAN+rVV10 single point of a slab in our DFT code, 2 runs (72 to 132 atoms): 321 to 617 s each on 16 vCPUs (Intel Xeon)."]}